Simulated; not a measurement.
{"formula": "EuAuIn", "space_group": "Pnma", "property": "optical response and colour of a metal", "method": {"name": "r²SCAN", "program": "dft", "known_error": "In our tests on 21 metals, its reflectance near 633 nm missed the measured one by 4 percentage points in the median, but by 19 to 28 in copper, TiN and AuAl₂, and in an earlier test by 38 in VN."}, "notes": ["The spectrum is that of independent particles, without local fields or spin–orbit coupling. The free electrons' damping isn't calculated, but taken as 0.1 eV. The transitions between bands are smeared by 0.1 eV, and their lifetimes, which would smooth peaks and dips, are left out.", "A reflectance is a flat surface's at normal incidence, and the colour is that of its mirror reflection in daylight. They and ε are means over polarisations. The film is free-standing and has that mean ε, and the sunlight is AM1.5G. The sphere is far smaller than the wavelength, and a value for a range is a mean over photon energy.", "The lowest plasmon is taken as the first energy at which ε₁ rises through zero with an ε₂ under 2, or under 5 if that zero is sharp. The strongest peak of energy loss can lie far higher. Over 8 eV ε₁ often grazes zero, so the plasmon can be many eV wide, and another zero could have counted. Its energy hasn't been tested against measurement.", "The remaining notes are on the crystal's structure and ground state.", "r²SCAN puts Eu's filled 4f levels too high, which narrows the gap of a compound of divalent Eu or closes it, and its volume can be 5% too small.", "r²SCAN can choose the wrong magnetic order in a metal."], "caution": "The crystal's structure or ground state is in some doubt; see the notes after the results.", "structure": {"cell": {"a": 7.581, "b": 4.747, "c": 8.362}, "sites": [["Eu", "4c", 0.0221, 0.25, 0.1888], ["Au", "4c", 0.2796, 0.25, 0.8904], ["In", "4c", 0.1636, 0.25, 0.5693]], "relaxed_in": "r²SCAN", "starting_structure": "a measured one from the Crystallography Open Database"}, "values": {"unscreened_plasma_energy_of_free_electrons_eV": 2.34, "least_unscreened_plasma_energy_over_polarisations_eV": 2.18, "polarisation_of_plasmon_and_onset": "along b", "lowest_plasmon_eV": 12.06, "interband_onset_eV": null, "reflectance_percent": {"450 nm": 52, "550 nm": 55, "633 nm": 56, "650 nm": 57}, "permittivity_at_633_nm": {"ε1": -4.4, "ε2": 16}, "interband_ε2": {"0.5 eV": 79, "0.75 eV": 53, "1 eV": 42, "1.25 eV": 29, "1.5 eV": 20, "2 eV": 15, "3 eV": 9.0, "5 eV": 6.4}, "plasmonic_quality_−ε1/ε2_at_633_nm": 0.27, "colour_CIELAB": {"L*": 79, "a*": -1, "b*": 3, "C*": 3}, "sunlight_absorbed_by_an_opaque_piece_percent": 40, "daylight_through_a_10_nm_film_percent": 29, "width_of_hyperbolic_range_eV": 0.0, "absorption_of_a_small_sphere_in_water_um2_per_um3": {"400 to 700 nm": 22, "700 to 1350 nm": 5.7}, "mean_interband_ε2_from_800_to_2500_nm": 42}, "ground_state": {"method": "r²SCAN", "program": "dft", "energy_above_hull_meV_per_atom": 0, "magnetic_order": "antiferromagnetic", "kind_of_order_is_decided_in_this_method": false}, "notes_on_the_results": {"notes": ["The free electrons' plasma energy is 2.34 eV (2.2 along a, 2.6 along b and 2.2 along c). The plasmon is given for light polarised along b, where the crystal conducts best. With the transitions between bands, the lowest plasmon lies at 12.06 eV, where that polarisation's ε₁ rises through zero and ε₂, with the free electrons' part, is 0.81.", "For light polarised along b, the ε₂ of the transitions between bands is already over 1 at 0.3 eV, the lowest energy that is looked at, so no onset is given. A clear window, in which it stays under 1 just above the plasmon, is looked for only where the plasmon lies under 5 eV.", "At 633 nm, depending on the polarisation, it reflects 55% along a, 59% along b and 55% along c, a contrast of 4 points.", "The absorption of a small sphere of it in water has no strong, clear peak between 0.5 and 5 eV, but rises to 73 μm² per μm³ by 5 eV. The sphere's plasmon needs ε₁ near −3.5 and a small ε₂.", "From 4.51 eV to 4.66 eV, ε₁ is negative for one polarisation and positive for another, and that is the widest of several such stretches. But to count as hyperbolic it has to be larger in size than ε₂ in both, and no such range is 0.05 eV wide. Within that stretch it comes nearest at 4.56 eV, where ε is 0.13 + 5.8i along a, −0.31 + 6.7i along b and −1.3 + 5.3i along c.", "r²SCAN puts the filled d bands of Au too high, so any transitions from them begin too low, in a true metal by some tenths of an eV. These are the figures of the magnetic order that is given, and can change much with that order. The plasma energy and colour can be far off if the moments are false. Its magnetic order, with its orbitals, has less symmetry than the structure, and so adds to any difference between polarisations. Domains, or warmth, would average that part out. r²SCAN misplaces the f levels of Eu, so the transitions from or to them are unreliable.", "The remaining notes are on the crystal's structure and ground state.", "The magnetic order is undecided, since the lowest states are too close to rank with confidence.", "In its magnetic order, a distortion strains the crystal by up to 0.2%, which is averaged out in the structure that is given.", "Spin–orbit coupling takes the ground state's density of states at the Fermi level from 0.60 to 0.88 per eV per atom. So large a change may come from a sharp peak, and is then unreliable."]}, "run_times": {"this_property": ["r²SCAN single point with independent-particle optics (24 atoms, 160 k-points, 262 empty bands, spin-polarised): 8.1 h on 16 vCPUs (AMD EPYC)."]}}